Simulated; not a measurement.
{"formula": "Na3SbTe3", "space_group": "P2_13", "property": "spin–orbit splittings at the band edges", "method": {"name": "r²SCAN with spin–orbit coupling", "program": "dft", "known_error": "In our tests on 11 semiconductors with no atom heavier than tellurium, r²SCAN's split-off energies were typically 5% under the measured ones (in Carrier and Wei, arXiv:cond-mat/0403409), while its gaps are usually too narrow, and its spin splittings have had only one test against measurement (Sakano et al., arXiv:1205.3005)."}, "notes": ["The bands, and so the gap, were made self-consistent with spin–orbit coupling, with no atom moved.", "Coordinates of k are in the reciprocal axes of the conventional cell.", "The remaining notes are on the crystal's structure and ground state.", "The gap in r²SCAN+rVV10 is typically 20 to 30% too narrow, by our tests.", "With spin–orbit coupling a gap in r²SCAN+rVV10 is usually too narrow, so it needn't be nearer the real one than the gap without."], "caution": "The crystal's structure or ground state is in some doubt; see the notes after the results.", "values": {"r²SCAN_gap_without_the_coupling_eV": 1.76, "r²SCAN_gap_with_the_coupling_eV": 1.58, "valence_top_at": "near k = (0.38, 0.29, 0)", "conduction_bottom_at": "near k = (0.46, 0.21, 0)", "valence_spin_splitting_meV": 36, "conduction_spin_splitting_meV": 9}, "structure": {"cell": {"a": 9.531}, "sites": [["Na", "4a", 0.068, 0.068, 0.068], ["Na", "4a", 0.5781, 0.5781, 0.5781], ["Na", "4a", 0.8376, 0.8376, 0.8376], ["Sb", "4a", 0.288, 0.288, 0.288], ["Te", "12b", 0.0079, 0.2468, 0.3695]], "relaxed_in": "r²SCAN+rVV10", "starting_structure": "a calculated one from the Materials Project"}, "ground_state": {"method": "r²SCAN+rVV10", "program": "dft", "energy_above_hull_meV_per_atom": 9, "magnetic_order": "none"}, "notes_on_the_results": {"notes": ["Without the coupling, neither edge is a threefold level that lies clear of the other bands, so no split-off energy is given.", "Spins at the valence edge: the band's two branches lie 36 meV apart. The edge lies 0.160 Å⁻¹ from M, where time reversal makes them meet, and 47 meV higher than the band there. That is more than the splitting, so the edge has been moved by something else, and no linear coefficient describes it.", "Spins at the conduction edge: the band's two branches lie 9.3 meV apart. The edge lies 0.140 Å⁻¹ from X, where time reversal makes them meet, and 23 meV lower than the band there. That is more than the splitting, so the edge has been moved by something else, and no linear coefficient describes it. Close to X the band's branches part by 2αk, with α of 0.24 eV Å along [1 0 0] and next to nothing across it, which doesn't count as the edge's.", "The remaining notes are on the crystal's structure and ground state.", "The ground state's band edges weren't searched for again with spin–orbit coupling, so its gap with that may be too wide."]}, "run_times": {"this_property": ["r²SCAN single point, 2 runs (28 atoms): 22 s (3×3×3 k-mesh) and 44 s (54 k-points) on 4 vCPUs (AMD EPYC).", "r²SCAN single point with band energies, 4 runs (28 atoms, 3×3×3 k-mesh): from 24 s (bands at 15 k-points) to 46 s (bands at 40 k-points) on 16 vCPUs (AMD EPYC), summing to 2.3 min.", "r²SCAN+SOC single point with band energies (28 atoms, 3×3×3 k-mesh, with a search for the band edges over many further k-points): 3.3 min on 16 vCPUs (AMD EPYC).", "Together these used 95 vCPU-minutes."]}}